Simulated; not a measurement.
{"property": "hyperfine couplings of a paramagnetic defect, as ESR and ENDOR would see them", "host": "bixbyite In₂O₃", "formula": "In2O3", "defect": "Co on a site of In", "symbol": "Co_In", "charge": 1, "spin_S": "1/2", "lies_on": "site 1 of In's 2 kinds (6 O at a mean 2.18 Å in the crystal)", "method": "Every coupling is calculated by DFT, and not measured, in the plane-wave PAW program VASP 6.6.1 (a patched build), with the tensors as in Szász, Hornos, Marsman and Gali (Phys. Rev. B 88, 075202). Each is under its method's name: the screened hybrid HSE06; DD-PBE0, an unscreened hybrid with a share of 1/ε∞ = 0.232 of exact exchange (with ε∞ from r²SCAN in our DFT code); the meta-GGA r²SCAN; or the GGA PBEsol. With less exact exchange a trapped carrier tends to spread further. The cell has 160 sites, on r²SCAN's lattice from our DFT code, with the Γ point alone, a cutoff of 400 eV and the PAW files Co_pv, In_d and O. The starting structure and the spin came from an earlier search over sites, shapes and spins, in r²SCAN and HSE06 in our DFT code. HSE06 relaxed it at that spin, aiming at forces under 0.05 eV/Å. Each method was then made self-consistent at that one structure and spin, from HSE06's orbitals. The contact term includes VASP's perturbative term for the core's polarisation at Co and O, which VASP finds with a GGA's potential in every method. It leaves out the frozen core's polarisation at In. The calculation is scalar-relativistic, with no spin–orbit coupling, and so has no g shift and no orbital term. It has no vibrations either. Nuclear spins, moments and abundances are from EasySpin's table, after Stone (IAEA INDC(NDS)-0658 and 0650).", "lab_check": "For transition-metal guests' own nuclei, the method missed its check against 28 measured couplings: HSE06's median error in a coupling's size was 39%, with 8 within 30%. DD-PBE0's was 39%, r²SCAN's 51% and PBEsol's 48%. Even the 16 d³ and d⁵ ions of V to Fe, which have little orbital moment, were all too small in size in HSE06, by 30 to 57%. The 5 d⁷ and d⁸ ions of Co, Ni and Cu, whose orbital term is left out, were all too large, by 15 to 216%. For nuclei other than transition-metal guests' own, the method passed its check against 73 measured couplings of 45 centres: HSE06's median error in a coupling's size was 7%, with 65 within 30%. DD-PBE0's was 7%, r²SCAN's 10% and PBEsol's 19%. HSE06's median error in 16 measured quadrupole couplings' sizes was 8%, and 58 of 71 centres had the point group of their source's model. Signs weren't checked, and many of the measured values were read from abstracts or from others' tables. Another 8 measured centres have no finished calculation.", "known_error": "In tests in HSE06 on a few centres, the largest coupling of the atom with the most spin changed by up to 7% in a cell twice as large (5 centres, in SiC, AlN, Si₃N₄ and HfO₂), by up to 3% with a higher cutoff and finer grids (9 centres), and by under 1% when relaxed further (10). In the first two of those tests, weaker couplings changed by up to 11% and 6%. All of those were at the Γ point. For five more centres in smaller cells of InGaZnO₄, In₂O₃ and ZnO, three of them at a mean-value point, the higher cutoff and finer grids changed none by over 4%. In narrower gaps the spin reaches further, and the errors are larger: for Se⁺ in Si, in PBEsol, 512 sites on a mesh changed the nearest Si's coupling by about 20%, and a weaker one by over a factor of two. Each PAW file was tested on a few small radicals or free ions, against all-electron X2C in PySCF in the same functional, with the coupling's operator by our own code. Each isotope below has VASP's error in a for the worst test with s-like spin, and for the worst with pure p or d spin, whose a comes from polarisation alone, where there was such a test. Those errors are percentages of the all-electron HSE06 value, and a positive one lies on the side away from zero. With p or d spin, much of r²SCAN's and PBEsol's difference from HSE06 in a is this error in the core's treatment, so b and the atoms' spins compare the functionals more fairly. The field gradients weren't tested in that way. Quadrupole couplings of B, Zn, Ga, Ge and In may be somewhat off. Searching 47 defects again, with three times the random moves, found a state that was over 0.1 eV lower at 5 of their 154 stable charges (3%), all in oxides.", "definitions": "Couplings are for H = S·A·I, with the state's whole spin S, and include the sign of the isotope's magnetic moment. The isotropic part a is the contact term. The axial part b is half of the dipolar principal value of largest size, so an axial tensor has a + 2b along its axis and a − b across it. At g = 2, 28.0 MHz splits a line by 1 mT. Vzz is the electric field gradient's principal value of largest size, and η is |Vxx − Vyy|/|Vzz|. In the methods other than HSE06, b and Vzz are from the principal values whose axes lie nearest to HSE06's. An atom's spin is the net spin, in electrons, of all the space that is nearer to it than to any other atom, so a vacancy's is shared among its neighbours. The parts by angular momentum are those within its PAW sphere, which misses much of a diffuse orbital and can take in some of a neighbour's. Places are in Å from the defect's middle. They and the axes are in the Cartesian frame of the primitive cell below. A small v is a vacancy.", "notes": ["Spin lies in the d shell of Co. Except in high-spin d⁵ and octahedral d³, the missing orbital term can change its couplings by up to a factor of three, or even their sign."], "structure_in_HSE06": {"in_words": "One Co lies on a 6-fold site of In, with 6 O at 1.94 Å.", "atoms_as_element_x_y_z_spin": ["Co 0.00 0.00 0.00 1.33", "O 0.80 1.25 -1.24 -0.05", "O 1.25 -1.25 -0.80 -0.05", "O -0.80 -1.25 1.25 -0.05", "O -1.25 1.25 0.80 -0.05", "O -1.25 -0.80 -1.25 -0.05", "O 1.25 0.80 1.25 -0.05"]}, "spin_on_all_atoms_by_element": {"HSE06": {"Co": 1.33, "In": 0.02, "O": -0.35}, "DD-PBE0": {"Co": 1.29, "In": 0.02, "O": -0.31}, "r²SCAN": {"Co": 1.04, "In": 0.01, "O": -0.06}, "PBEsol": {"Co": 0.82, "In": 0.01, "O": 0.17}}, "isotopes": {"⁵⁹Co": {"I": "7/2", "γ/2π_MHz/T": 10.077, "Q_barn": 0.42, "natural_abundance_percent": 100.0, "tests_on_radicals": {"with pure d spin": {"all_electron_a_in_HSE06_MHz": -307, "VASP's_error_percent": {"HSE06": 6, "r²SCAN": 34, "PBEsol": 7}}}}, "¹¹⁵In": {"I": "9/2", "γ/2π_MHz/T": 9.386, "Q_barn": 0.77, "natural_abundance_percent": 95.71, "tests_on_radicals": {"with s-like spin": {"all_electron_a_in_HSE06_MHz": 3007, "VASP's_error_percent": {"HSE06": -3, "r²SCAN": 0, "PBEsol": 1}}, "with pure p spin": {"all_electron_a_in_HSE06_MHz": -489, "VASP's_error_percent": {"HSE06": -3, "r²SCAN": 2, "PBEsol": -2}}, "VASP's_error_in_b_in_HSE06_percent": 0}}, "¹⁷O": {"I": "5/2", "γ/2π_MHz/T": -5.774, "Q_barn": -0.0256, "natural_abundance_percent": 0.038, "tests_on_radicals": {"with s-like spin": {"all_electron_a_in_HSE06_MHz": -275, "VASP's_error_percent": {"HSE06": 3, "r²SCAN": 15, "PBEsol": 6}}, "with pure p spin": {"all_electron_a_in_HSE06_MHz": -58.8, "VASP's_error_percent": {"HSE06": 5, "r²SCAN": 69, "PBEsol": 19}}, "VASP's_error_in_b_in_HSE06_percent": 2}}}, "about_the_shells": "No symmetry was imposed on the runs. The approximate point group has those of the crystal's operations that keep the nearby atoms within 0.07 Å (0.2 Å in a flexible network, if its bonds match), and the main spins and their couplings within 15%, in HSE06 or on a mesh if one was run. Spins and tensors are averaged over it, since the supercell and its k-point often have less symmetry than the defect. Where they split like nuclei by more than that, the group found is too low. A shell is the nuclei of one element that lie about as far from the defect's middle and whose principal values match within about 5% of the largest, by symmetry or by chance. Its values are their mean, and its place, neighbours and axis are those of one of them. Only the defect's own atoms, those with the most spin and the most strongly coupled are given, and none that lies nearly as close to the defect's image in the next cell. The values are for one frozen structure, whose spin can be gathered on fewer atoms than ESR finds. A real centre that hops or tunnels between like distortions shows their average, and one on another of the host's sites may differ.", "approximate_point_group": "S6", "shells": [{"nucleus": "⁵⁹Co", "count": 1, "role": "the defect's own and the one with the most spin in HSE06", "place_Å": "0.00 0.00 0.00", "neighbours": "6 O at 1.94 Å", "spin_on_each_atom": {"HSE06": 1.334, "DD-PBE0": 1.294, "r²SCAN": 1.043, "PBEsol": 0.822}, "spin_in_its_sphere_in_HSE06": {"s": 0.012, "p": 0.022, "d": 1.294}, "isotropic_a_MHz": {"HSE06": -82.7, "DD-PBE0": -88.1, "r²SCAN": -85.6, "PBEsol": -94.2}, "core's_part_of_a_in_HSE06_MHz": -351, "axial_b_MHz": {"HSE06": 125, "DD-PBE0": 127, "r²SCAN": 91.9, "PBEsol": 134}, "principal_values_in_HSE06_MHz": [-207, -207, 167], "axis_of_b_in_HSE06": "0.58 -0.58 0.58", "quadrupole_coupling_eQVzz/h_MHz": {"HSE06": 125, "DD-PBE0": 125, "r²SCAN": 112, "PBEsol": 101}, "η_in_HSE06": 0.0}, {"nucleus": "¹¹⁵In", "count": 6, "place_Å": "-2.87 0.03 -2.51", "from_the_nearest_atom_with_the_most_spin_Å": 3.82, "neighbours": "6 O at 2.11 to 2.22 Å", "spin_on_each_atom": {"HSE06": 0.001, "DD-PBE0": 0.001, "r²SCAN": 0.001, "PBEsol": 0.001}, "spin_in_its_sphere_in_HSE06": {"s": 0.001, "p": 0.001, "d": -0.001}, "isotropic_a_MHz": {"HSE06": 34.4, "DD-PBE0": 31.3, "r²SCAN": 17.0, "PBEsol": 4.39}, "axial_b_MHz": {"HSE06": 0.68, "DD-PBE0": 0.71, "r²SCAN": 1.04, "PBEsol": 0.91}, "principal_values_in_HSE06_MHz": [35.8, 33.9, 33.6], "axis_of_b_in_HSE06": "0.69 -0.08 0.72", "quadrupole_coupling_eQVzz/h_MHz": {"HSE06": -146, "DD-PBE0": -146, "r²SCAN": -139, "PBEsol": -139}, "η_in_HSE06": 0.39}, {"nucleus": "¹¹⁵In", "count": 6, "place_Å": "2.15 -0.03 -2.50", "from_the_nearest_atom_with_the_most_spin_Å": 3.3, "neighbours": "6 O at 2.12 to 2.27 Å", "spin_on_each_atom": {"HSE06": 0.002, "DD-PBE0": 0.002, "r²SCAN": 0.001, "PBEsol": 0.001}, "spin_in_its_sphere_in_HSE06": {"s": 0.001, "p": 0.001}, "isotropic_a_MHz": {"HSE06": 26.5, "DD-PBE0": 24.0, "r²SCAN": 3.74, "PBEsol": -7.88}, "axial_b_MHz": {"HSE06": 1.5, "DD-PBE0": 1.52, "r²SCAN": 1.61, "PBEsol": 1.84}, "principal_values_in_HSE06_MHz": [29.5, 25.2, 24.8], "axis_of_b_in_HSE06": "-0.63 -0.05 0.78", "quadrupole_coupling_eQVzz/h_MHz": {"HSE06": 156, "DD-PBE0": 156, "r²SCAN": 147, "PBEsol": 147}, "η_in_HSE06": 0.79}, {"nucleus": "¹⁷O", "count": 6, "place_Å": "0.80 1.25 -1.24", "from_the_nearest_atom_with_the_most_spin_Å": 1.94, "neighbours": "1 Co at 1.94 Å and 3 In at 2.22 to 2.27 Å", "spin_on_each_atom": {"HSE06": -0.055, "DD-PBE0": -0.049, "r²SCAN": -0.013, "PBEsol": 0.009}, "spin_in_its_sphere_in_HSE06": {"p": -0.05}, "isotropic_a_MHz": {"HSE06": -1.96, "DD-PBE0": -1.91, "r²SCAN": -0.76, "PBEsol": -2.51}, "core's_part_of_a_in_HSE06_MHz": -8.06, "axial_b_MHz": {"HSE06": 10.9, "DD-PBE0": 10.2, "r²SCAN": 6.42, "PBEsol": 4.4}, "principal_values_in_HSE06_MHz": [19.9, -16.5, -9.32], "axis_of_b_in_HSE06": "-0.54 -0.56 0.63", "quadrupole_coupling_eQVzz/h_MHz": {"HSE06": -5.81, "DD-PBE0": -5.77, "r²SCAN": -5.35, "PBEsol": -4.85}, "η_in_HSE06": 0.31}, {"nucleus": "¹¹⁵In", "count": 6, "place_Å": "5.07 0.00 0.00", "from_the_nearest_atom_with_the_most_spin_Å": 5.07, "neighbours": "6 O at 2.17 to 2.21 Å", "spin_on_each_atom": {"HSE06": 0.0, "DD-PBE0": 0.0, "r²SCAN": 0.0, "PBEsol": 0.0}, "isotropic_a_MHz": {"HSE06": 2.48, "DD-PBE0": 2.01, "r²SCAN": -0.85, "PBEsol": -4.16}, "axial_b_MHz": {"HSE06": 0.14, "DD-PBE0": 0.13, "r²SCAN": 0.12, "PBEsol": 0.1}, "principal_values_in_HSE06_MHz": [2.75, 2.42, 2.27], "axis_of_b_in_HSE06": "0.99 -0.01 -0.12", "quadrupole_coupling_eQVzz/h_MHz": {"HSE06": 157, "DD-PBE0": 157, "r²SCAN": 147, "PBEsol": 151}, "η_in_HSE06": 0.18}, {"nucleus": "¹⁷O", "count": 6, "place_Å": "0.96 -1.43 -3.68", "from_the_nearest_atom_with_the_most_spin_Å": 4.06, "neighbours": "4 In at 2.12 to 2.24 Å", "spin_on_each_atom": {"HSE06": 0.001, "DD-PBE0": 0.001, "r²SCAN": 0.004, "PBEsol": 0.01}, "spin_in_its_sphere_in_HSE06": {"p": 0.001}, "isotropic_a_MHz": {"HSE06": -1.18, "DD-PBE0": -1.18, "r²SCAN": -1.1, "PBEsol": -1.1}, "core's_part_of_a_in_HSE06_MHz": 0.12, "axial_b_MHz": {"HSE06": -0.48, "DD-PBE0": -0.51, "r²SCAN": -0.9, "PBEsol": -1.76}, "principal_values_in_HSE06_MHz": [-2.14, -0.78, -0.61], "axis_of_b_in_HSE06": "-0.28 0.33 0.90", "quadrupole_coupling_eQVzz/h_MHz": {"HSE06": -1.38, "DD-PBE0": -1.37, "r²SCAN": -1.29, "PBEsol": -1.44}, "η_in_HSE06": 0.71}, {"nucleus": "¹¹⁵In", "count": 6, "place_Å": "2.53 2.88 -5.06", "from_the_nearest_atom_with_the_most_spin_Å": 6.35, "neighbours": "6 O at 2.14 to 2.23 Å", "spin_on_each_atom": {"HSE06": 0.0, "DD-PBE0": 0.0, "r²SCAN": 0.0, "PBEsol": 0.0}, "isotropic_a_MHz": {"HSE06": 1.59, "DD-PBE0": 1.34, "r²SCAN": 0.65, "PBEsol": -0.27}, "axial_b_MHz": {"HSE06": 0.07, "DD-PBE0": 0.07, "r²SCAN": 0.07, "PBEsol": 0.06}, "principal_values_in_HSE06_MHz": [1.73, 1.55, 1.49], "axis_of_b_in_HSE06": "-0.31 -0.58 0.76", "quadrupole_coupling_eQVzz/h_MHz": {"HSE06": -104, "DD-PBE0": -104, "r²SCAN": -98.7, "PBEsol": -101}, "η_in_HSE06": 0.8}, {"nucleus": "¹⁷O", "count": 6, "place_Å": "-0.95 3.66 -1.35", "from_the_nearest_atom_with_the_most_spin_Å": 4.02, "neighbours": "4 In at 2.11 to 2.24 Å", "spin_on_each_atom": {"HSE06": 0.0, "DD-PBE0": 0.0, "r²SCAN": 0.002, "PBEsol": 0.004}, "isotropic_a_MHz": {"HSE06": -0.85, "DD-PBE0": -0.86, "r²SCAN": -0.99, "PBEsol": -0.81}, "core's_part_of_a_in_HSE06_MHz": -0.08, "axial_b_MHz": {"HSE06": -0.41, "DD-PBE0": -0.41, "r²SCAN": -0.56, "PBEsol": -0.91}, "principal_values_in_HSE06_MHz": [-1.66, -0.8, -0.08], "quadrupole_coupling_eQVzz/h_MHz": {"HSE06": 1.73, "DD-PBE0": 1.73, "r²SCAN": 1.67, "PBEsol": 1.64}, "η_in_HSE06": 0.6}], "agreement_between_methods": {"about": "Each is against HSE06. The overlap is 1 − Σ|s − s′|/Σ(|s| + |s′|) over all atoms, and is 1 where their spins are the same. The counts and the mean are over the shells above that have a principal value of 5 MHz or more in HSE06, and the mean is of the changes' sizes, in the principal value whose axis lies nearest to that of HSE06's largest. DD-PBE0 has nearly HSE06's share of exact exchange in this host, so their agreement is little test.", "DD-PBE0": {"overlap_of_the_atoms'_spins": 0.98, "shells_with_the_same_sign_of_a": "4 of 4", "same_strongest_shell": true, "mean_change_in_the_largest_principal_value_percent": 7}, "r²SCAN": {"overlap_of_the_atoms'_spins": 0.79, "shells_with_the_same_sign_of_a": "4 of 4", "same_strongest_shell": true, "mean_change_in_the_largest_principal_value_percent": 44}, "PBEsol": {"overlap_of_the_atoms'_spins": 0.62, "shells_with_the_same_sign_of_a": "3 of 4", "same_strongest_shell": true, "mean_change_in_the_largest_principal_value_percent": 69}}, "host_crystal": {"space_group": "Ia-3", "primitive_cell_Å": ["5.0785 5.0785 5.0785", "5.0785 -5.0785 -5.0785", "-5.0785 5.0785 -5.0785"], "supercell_matrix": [[-1, 1, 0], [-1, -1, -2], [-1, -2, -1]], "nearest_image_Å": 14.4}, "run_times": ["a rough start in PBEsol or PBEsol+U, an HSE06 relaxation, and the couplings in HSE06 and then in the three other methods, in VASP (160 atoms): 13,066 s on 32 vCPUs (AMD EPYC)."]}